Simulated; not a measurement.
{"formula": "Sr2RhN", "space_group": "P4/mmm", "property": "surface energy and work function", "of": {"face": "(0 0 1)", "termination": "half a plane of Sr2N, with Rh at 1.89 Å beneath it as cut"}, "method": {"name": "r²SCAN+rVV10 on a slab", "program": "dft"}, "notes": ["The cut leaves half of one plane on each side, and a face that ends in a whole plane can have very different values.", "The cut breaks 14.1 Sr–Rh (3.26 Å), 3.5 Rh–N (1.89 Å) and 3.5 Sr–N (2.66 Å) bonds per nm², for the two new faces together.", "The slab is bare and stoichiometric. A learned potential (PET-OMat) chose its cut and starting positions, from which r²SCAN+rVV10 relaxed it, with its middle held."], "caution": "Some of these results are doubtful; see the notes after them.", "structure": {"cell": {"a": 5.32, "c": 3.786}, "sites": [["Sr", "2e", 0, 0.5, 0.5], ["Rh", "1a", 0, 0, 0], ["N", "1b", 0, 0, 0.5]], "relaxed_in": "r²SCAN+rVV10", "starting_structure": "a calculated one from the Alexandria database", "slab": {"atoms": 32, "thickness_A": 15.1, "surface_cell": {"a": 5.32, "b": 10.64, "gamma": 90.0}}}, "values": {"surface_energy_J_per_m2": null, "work_function_eV": null}, "ground_state": {"method": "r²SCAN+rVV10", "program": "dft", "energy_above_hull_meV_per_atom": 37, "magnetic_order": "none"}, "notes_on_the_results": {"notes": ["More than 3.5 Å below the face, neighbouring atoms move 0.5 Å against each other as the slab relaxes, so it may no longer be a piece of this crystal. So its figures are unreliable, and none is given as a value."], "on_the_method": {"known_error": "None applies, since it gives no value."}}, "run_times": {"this_property": ["The learned potential PET-OMat, first guess at the structure, which DFT may not use (4 atoms): 7 s on 4 vCPUs (AMD EPYC).", "The learned potential PET-OMat, screening and relaxations of candidate slabs, 3 runs (at most 112 atoms): from 31 s (1 face) to 4.0 min (12 faces) on 16 vCPUs, summing to 5.3 min.", "r²SCAN+rVV10 relaxation in a fixed cell, 5 runs (cell with vacuum): from 22 s (16 atoms, 49 k-points, 5 steps) to 2.0 min (32 atoms, 28 k-points, 6 steps) on 16 vCPUs (Intel Xeon), summing to 4.8 min.", "r²SCAN+rVV10 single point, 8 runs: from 19 s (8 atoms, 1,188 k-points) to 2.1 min (32 atoms, 66 k-points, cell with vacuum) on 16 vCPUs (Intel Xeon), summing to 6.2 min.", "r²SCAN+rVV10 single point (4 atoms, 2,178 k-points): 26 s on 4 vCPUs (Intel Xeon).", "Together these used 4.4 vCPU-hours.", "These runs were for 5 cuts of its faces together."]}}